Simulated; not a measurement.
{"material": "amorphous Si₈₄Ba₆Al₅B₅ oxynitride with 22% N", "nominal_atomic_percent": {"Al": 1.85, "B": 1.85, "Ba": 2.22, "N": 13.86, "O": 49.14, "Si": 31.08}, "how_its_cells_were_made": "The learned potential PET-MAD-S 1.6 cooled 6 melts of about 99 atoms (starting temperature 4300 to 4500 K) at 120 K/ps, with its pressure corrected to DFT's, to 45% of their starting temperature, and then to 300 K in a few ps. VASP, in r²SCAN+rVV10 without spin, then relaxed each glass's atoms and volume at 0 K. Springs kept the hot anions from pairing. So fast a quench leaves more disorder than a real glass has, and the composition may really crystallise or unmix.", "caution": "Some of these results are doubtful; see the notes after them.", "cells": 6, "density": {"method": "The volume that VASP's r²SCAN+rVV10 gave after the learned potential's quench.", "known_error": "It was 4% from the measured density (root mean square) in 45 oxide glasses and dense films.", "g_per_cm3": 2.64}, "thermal_conductivity": {"method": "Calculated by the harmonic theory of Allen and Feldman, in r²SCAN+rVV10 without spin, by our plane-wave PAW DFT code. That relaxed each cell's atoms again at its volume, to 0.003 eV/Å, and found its force constants by perturbation theory, at 500 eV and Γ. They were interpolated to 4×4×4 wavevectors, with the long-ranged forces of the Born charges. A mode's diffusivity sums its couplings to the others by the heat flux, and we gave that sum's delta function a Gaussian's standard deviation of 1.5 to 1.6 meV, which is four spacings of the lower half of the modes. The modes have Bose–Einstein statistics, and the structure is frozen at every temperature. Anharmonicity, the long free paths of sound waves, any electrons' heat and a film's interfaces are left out.", "known_error": "It usually reads low, and it failed its check on films. For about 55 bulk oxide glasses at room temperature, it gave a median 0.8 of the measured value, and 0.65 to 1.1 for eight in ten. About a quarter of those were measured as diffusivities, which we multiplied by our own heat capacities. For 19 oxide and nitride films the median was 0.8 too, but that range was 0.5 to 1.6, and it predicted the changes between one laboratory's films no better than assuming none. In–Zn and In–Ga–Zn oxides read 0.45 to 0.75, and no oxide of Hf or Zr could be checked. Other temperatures are nearly unchecked, and the cold values can be much lower still, as Si₃N₄'s was at 100 K.", "numerical_tests": "In tests on three to fourteen oxide cells each, other k-points, a higher cutoff or HSE06 moved the value at 300 K by under 2%. Twice the atoms moved Al₂O₃'s by 2%, and SiO₂'s by −1 ± 8%. VASP's force constants, with our own sum, agreed within 3% in two cells.", "at_300_k_w_per_m_k": 0.844, "its_standard_error_over_the_cells": 0.03, "by_cell_at_300_k_w_per_m_k": {"1": 0.838, "2": 0.827, "3": 0.965, "4": 0.718, "5": 0.883, "6": 0.835}, "thermal_diffusivity_at_300_k_mm2_per_s": 0.482, "by_temperature_w_per_m_k": {"100 K": 0.386, "150 K": 0.56, "200 K": 0.684, "250 K": 0.775, "300 K": 0.844, "400 K": 0.939, "500 K": 0.999, "600 K": 1.04}}, "minimum_thermal_conductivity": {"method": "Cahill and Pohl's formula, for comparison, with the speeds of sound from Voigt's averages of VASP's r²SCAN+rVV10 elastic constants. For those a learned potential proposed how the ions follow a strain.", "known_error": "For about 75 oxides and nitrides, the value at 300 K was a median 1.0 times the measured one, and 0.7 to 1.6 for eight in ten. Such cells' Young's moduli average about a fifth under the measured ones, so the speeds are probably a tenth low.", "longitudinal_and_transverse_speeds_km_per_s": [5.9, 3.53], "at_300_k_w_per_m_k": 1.1, "at_high_temperature_w_per_m_k": 1.2}, "thermodynamics": {"method": "Our harmonic sums over the same r²SCAN+rVV10 modes of our DFT code, at constant volume.", "known_error": "They weren't checked against measurements. They leave out anharmonicity, expansion, the glass transition and the configurational entropy.", "heat_capacity_j_per_g_k": {"100 K": 0.229, "150 K": 0.364, "200 K": 0.48, "250 K": 0.579, "300 K": 0.662, "400 K": 0.79, "500 K": 0.877, "600 K": 0.936}, "vibrational_entropy_at_300_k_j_per_k_and_mole_of_atoms": 13.8, "zero_point_energy_mev_per_atom": 104.0}, "vibrations": {"method": "Our sums over the same harmonic r²SCAN+rVV10 modes and Allen–Feldman diffusivities of our DFT code, with the cells pooled. A participation ratio is 1 where all atoms share a mode's energy equally.", "known_error": "They weren't checked against measurements. In four cells of various glasses, VASP's wavenumbers agreed within about 5 cm⁻¹ (root mean square). So small a cell describes the lowest band poorly, and overstates a localised mode's participation ratio.", "columns": ["per cent of the modes", "their mean diffusivity in mm²/s", "per cent of the conductivity at 300 K", "their mean participation ratio at Γ", "per cent of the infrared intensity at Γ, by the Born charges of every cell"], "by_wavenumber_per_cm": {"0 to 100": [5.8, 0.721, 14.6, 0.19, 0.3], "100 to 200": [10.9, 0.677, 24.7, 0.47, 0.5], "200 to 300": [11.8, 0.6, 22.1, 0.47, 1.1], "300 to 400": [12.8, 0.483, 17.3, 0.48, 3.7], "400 to 500": [11.2, 0.338, 9.2, 0.45, 7.4], "500 to 600": [6.1, 0.284, 3.5, 0.38, 4.1], "600 to 700": [6.2, 0.305, 3.1, 0.31, 4.1], "700 to 800": [7.4, 0.237, 2.3, 0.31, 7.6], "800 to 900": [6.6, 0.148, 1.0, 0.21, 11.4], "900 to 1000": [5.4, 0.13, 0.6, 0.14, 18.6], "1000 to 1100": [7.4, 0.199, 0.9, 0.19, 23.8], "1100 to 1200": [5.6, 0.252, 0.6, 0.17, 10.5], "1200 to 1300": [1.8, 0.142, 0.1, 0.07, 2.8], "1300 to 1400": [0.5, 0.074, 0.0, 0.03, 1.6], "1400 to 1500": [0.2, 0.049, 0.0, 0.02, 1.1], "1500 to 1600": [0.2, 0.025, 0.0, 0.02, 0.7], "1900 to 2000": [0.1, 0.03, 0.0, 0.02, 0.7]}}, "dielectric_response": {"method": "Perturbation theory in r²SCAN+rVV10 by our DFT code, on a shifted 2×2×2 mesh, with the ions' part from the harmonic modes at Γ. One soft mode can dominate that part in a cell, so these are medians over every cell.", "known_error": "These weren't themselves checked against measurements. In 356 oxide cells both constants were a median 2% above those of a method in VASP, whose static constant erred by about 25% against measured oxides. That one was 1.6 to 1.8 times too high for five of nine films with much La or Zr, and only 0.4 to 0.6 of the four highest measured constants, those of Nb₂O₅, SrTa₂O₆, LaLuO₃ and a bismuth borate.", "electronic_dielectric_constant": 2.54, "static_dielectric_constant": 5.61, "mean_born_charges_e": {"Al": 2.66, "B": 2.01, "Ba": 2.59, "N": -1.99, "O": -1.71, "Si": 3.13}}, "notes_on_the_results": {"caution": ["In these cells, as last relaxed in r²SCAN+rVV10 by our DFT code, boron has only two neighbours within 2 Å at 2 of 11 sites. The learned potential's fast quench often leaves such atoms, which a real glass needn't have. In r²SCAN+rVV10, cells with them typically have a harmonic mode at 1,800 to 2,100 cm⁻¹, which cells without them lack."]}, "run_times": ["r²SCAN+rVV10 relaxation, perturbation theory with a field and Allen–Feldman sums in our DFT code, 6 runs (95 to 100 atoms): 328 to 480 s each on 16 vCPUs (AMD EPYC)."]}